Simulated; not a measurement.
{"formula": "Sr3FeN3", "space_group": "P6_3/m", "property": "altermagnetism and spin splitting", "method": {"name": "r²SCAN", "program": "dft", "known_error": "Its classing of a given order agreed with a second analysis for all 137 antiferromagnets in our tests, so it is as sure as the calculated order and structure."}, "notes": ["In the calculated order, spins are opposed in all of the Fe–Fe pairs at 5.13 Å and in none at 5.28 Å. The real crystal's pattern can be another.", "The remaining notes are on the crystal's structure and ground state.", "r²SCAN can give a metal moments that are too large, or that the real one lacks, and can choose the wrong order."], "caution": "The crystal's structure or ground state is in some doubt; see the notes after the results.", "structure": {"cell": {"a": 7.612, "c": 5.284}, "sites": [["Sr", "6h", 0.3602, 0.0848, 0.25], ["Fe", "2c", "1/3", "2/3", 0.25], ["N", "6h", 0.1171, 0.6887, 0.25]], "relaxed_in": "r²SCAN", "starting_structure": "a calculated one from the Materials Project"}, "values": {"is_altermagnet": false, "largest_spin_moment_within_a_sphere_μB": 1.69}, "ground_state": {"method": "r²SCAN", "program": "dft", "energy_above_hull_meV_per_atom": 0, "magnetic_order": "antiferromagnetic"}, "notes_on_the_results": {"notes": ["It isn't an altermagnet, since an inversion takes one spin's atoms to the other's, which makes the two spins' bands the same at every k-point. None of the orders that were searched is one.", "The remaining notes are on the crystal's structure and ground state.", "The ground state's bands, in r²SCAN, touch or overlap only slightly, and that functional can close a real gap."]}}